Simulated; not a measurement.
{"formula": "BaMg3Au", "space_group": "Pm-3m", "property": "magnetic ground state among collinear orders", "method": {"name": "r²SCAN", "program": "dft", "known_error": "On metals with no moment on V to Ni or in an f shell in our tests, it told rightly whether a magnet has a net moment or is an antiferromagnet in 4 of 7, gave moments to 7 of 18 that have no magnetic order, and made weak magnets' moments several times too large. Its competing phases and elements may have used any of our builds. Put on one zero, their energies agreed within 0.13 meV per atom in nine of ten, but about one magnetic run in fifty ended in another state."}, "notes": ["The moments are spins alone, and a site's is that within a sphere whose radius is about 0.4 of its atom's shortest bond.", "The values with spin–orbit coupling rest on a further run, with no atom moved and the spins started along c. All the others leave it out.", "The polarisation is averaged over about 0.1 eV.", "r²SCAN can give a metal moments that are too large, or that the real one lacks, and can choose the wrong order."], "caution": "Some of these results are doubtful; see the notes after them.", "structure": {"cell": {"a": 5.233}, "sites": [["Ba", "1a", 0, 0, 0], ["Mg", "3c", 0, 0.5, 0.5], ["Au", "1b", 0.5, 0.5, 0.5]], "relaxed_in": "r²SCAN", "starting_structure": "a calculated one from the Alexandria database"}, "values": {"magnetic_order": "ferromagnetic", "kind_of_order_is_decided_in_this_method": true, "net_moment_μB_per_formula_unit": 0.89, "magnetisation_T": 0.072, "site_moments_μB": {"Ba": 0.21, "Au": 0.05}, "spin_polarisation_at_fermi_level_percent": 29, "with_spin_orbit": {"sizes_of_spin_moments_μB": {"Ba": 0.22}, "net_spin_moment_μB_per_formula_unit": 0.99}, "without_it_on_the_same_k_points": {"sizes_of_spin_moments_μB": {"Ba": 0.22}, "net_spin_moment_μB_per_formula_unit": 0.99}, "list_of_orders": [{"order": "parallel spins", "energy_meV_per_magnetic_atom": 0}, {"order": "no moments", "energy_meV_per_magnetic_atom": 120}]}, "ground_state": {"method": "r²SCAN", "program": "dft", "energy_above_hull_meV_per_atom": 61}, "notes_on_the_results": {"notes": ["By their coarse meshes of k-points, the list's energies can be several meV off.", "This is the lowest state found from five collinear starts. The list's distances and energies, per Ba, are from rougher runs with fewer k-points, on the structure relaxed from parallel spins. With the full k-points, and relaxed only where that promised a gain, the best other state lies 117 meV per Ba higher. Most of the moment lies outside the spheres of the atoms that count as magnetic, so these energies aren't couplings between those atoms' spins."]}}